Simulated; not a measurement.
{"formula": "AuInZrTe3", "space_group": "P2_1/m", "property": "electric field gradients and quadrupole couplings", "method": {"name": "r²SCAN+rVV10", "program": "dft", "known_error": "These runs use's own PAW data, which differ from the ground state's."}, "notes": ["The gradients are for atoms at rest. Vzz is the tensor's principal value of largest size. A coupling is the size of eQVzz/h, for the isotope's tabulated quadrupole moment Q (Stone, IAEA, INDC(NDS)-0833, 2021). A site's number counts its element's sites in the structure's order.", "Spin–orbit coupling is left out, which can move the gradients at and beside Au, In and Te. In our tests it moved some heavy elements' by next to nothing, and Bi's in Bi₂Se₃ by over half.", "The remaining notes are on the crystal's structure and ground state.", "Without spin–orbit coupling, a narrow gap in r²SCAN+rVV10 of a compound of Sb, Te, Hg or Tl can be too wide as well as too narrow."], "caution": "Some of these results are doubtful; see the notes after them.", "values": {"sites": {"Au": {"Vzz_1e21_V_per_m2": 4.05, "asymmetry": 0.42, "Vzz_axis": "towards a neighbouring Te", "isotope": "197Au", "quadrupole_coupling_size_MHz": 53.6, "highest_NQR_line_MHz": 27.6}, "In": {"Vzz_1e21_V_per_m2": 4.52, "asymmetry": 0.45, "isotope": "115In", "quadrupole_coupling_size_MHz": 84.4, "highest_NQR_line_MHz": 13.8}, "Zr": {"Vzz_1e21_V_per_m2": -3.79, "asymmetry": 0.19, "isotope": "91Zr", "quadrupole_coupling_size_MHz": 16.1, "highest_NQR_line_MHz": 4.8}, "Te1": {"Vzz_1e21_V_per_m2": 29.2, "asymmetry": 0.01}, "Te2": {"Vzz_1e21_V_per_m2": -6.1, "asymmetry": 0.49}, "Te3": {"Vzz_1e21_V_per_m2": -23.3, "asymmetry": 0.99}}}, "structure": {"cell": {"a": 8.551, "b": 4.111, "c": 10.381, "beta": 109.75}, "sites": [["Au", "2e", 0.083, 0.25, 0.1055], ["In", "2e", 0.266, 0.25, 0.7799], ["Zr", "2e", 0.7085, 0.25, 0.6785], ["Te", "2e", 0.0705, 0.25, 0.3634], ["Te", "2e", 0.5556, 0.25, 0.3722], ["Te", "2e", 0.7249, 0.25, 0.957]], "relaxed_in": "r²SCAN+rVV10", "starting_structure": "a calculated one from the Alexandria database"}, "ground_state": {"method": "r²SCAN+rVV10", "program": "dft", "energy_above_hull_meV_per_atom": 87, "magnetic_order": "none"}, "notes_on_the_results": {"notes": ["By Löwdin's projections in the DFT code, Au's d orbitals hold 9.71 electrons, and dxy + dx²−y² − (dxz + dyz)/2 − dz² is −0.01, with z along the axis of Vzz. These counts move charge from anions to cations, so they compare only between sites with like neighbours, and to about 0.03 electron. A positive imbalance makes Vzz more positive, but uneven p orbitals, which aren't counted, often outweigh it.", "The gradient at Au is less sure than the known error says. Those of linear gold(I) were 11 to 38% too small, and those of square-planar gold(III) up to 1.9 mm/s off, most of all where the measured one is near zero.", "Where the asymmetry is near 1, Vzz's sign and axis say little."]}, "run_times": {"this_property": ["r²SCAN+rVV10 single point with electric field gradients (12 atoms, 120 k-points): 25 s on 4 vCPUs (Intel Xeon).", "r²SCAN+rVV10 single point (12 atoms, 120 k-points): 15 s on 16 vCPUs (AMD EPYC).", "Together these used 5.7 vCPU-minutes."]}}